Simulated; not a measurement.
{"formula": "CaCe2PN5", "space_group": "I4/mcm", "property": "Bader charges", "method": {"name": "r²SCAN, with Bader's analysis of the density", "program": "our DFT code", "known_error": "In our tests on over 100 crystals, our DFT code's and VASP's mean charges of an element differed by 0.01 e in the median, and by about 0.3 e at most, in perchlorates, where our DFT code's match a calculation with all the electrons."}, "notes": ["Sites are numbered by element in the order of the structure's list, and are given only where an element's atoms differ by 0.05 e or more.", "A Bader charge is not an oxidation state: in a salt it's usually smaller, and in an alloy it also counts how the atoms share the space.", "Our own script averages the atoms' charges, and gives any maximum of the density on a bond between two like atoms of a non-metal or metalloid to those atoms."], "structure": {"cell": {"a": 6.657, "c": 10.567}, "sites": [["Ca", "4a", 0, 0, 0.25], ["Ce", "8h", 0.1864, 0.6864, 0], ["P", "4b", 0, 0.5, 0.25], ["N", "4c", 0, 0, 0], ["N", "16l", 0.1342, 0.6342, 0.3501]], "relaxed_in": "r²SCAN", "starting_structure": "a calculated one from the Alexandria database"}, "values": {"mean_charges_e": {"Ca": 1.55, "Ce": 2.07, "P": 3.49, "N": -1.84}, "charges_of_unlike_sites_e": {"N1": -1.54, "N2": -1.91}, "mean_basin_volumes_Å3": {"Ca": 12.4, "Ce": 15.6, "P": 3.6, "N": 14.0}}, "ground_state": {"method": "r²SCAN", "program": "our DFT code", "energy_above_hull_meV_per_atom": 25, "magnetic_order": "none"}, "notes_on_the_results": {"notes": ["The remaining notes are on the crystal's structure and ground state.", "At its size, the gap in r²SCAN is typically 20 to 40% too narrow, by our tests, and can be under half the real one."]}, "run_times": {"this_property": ["Our DFT code, r²SCAN single point with Bader charges (18 atoms, 200 k-points): 36 s on 4 vCPUs (AMD EPYC)."]}}